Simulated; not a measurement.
{"formula": "Ti5Ta2Al2", "space_group": "C2/m", "property": "electric field gradients and quadrupole couplings", "method": {"name": "r²SCAN", "program": "our DFT code", "known_error": "In our tests on 74 crystals, none a known magnet or with a U, 83 quadrupole couplings lay typically 10% from the measured ones, but small ones can be far off, and in four salts with nearly degenerate d orbitals Fe's Mössbauer splittings were mostly 1.6 to 3 times too large."}, "notes": ["The gradients are for atoms at rest. Vzz is the tensor's principal value of largest size. A coupling is the size of eQVzz/h, for the isotope's tabulated quadrupole moment Q (Stone, IAEA, INDC(NDS)-0833, 2021). A site's number counts its element's sites in the structure's order.", "Spin–orbit coupling is left out, which can move the gradients at and beside Ta. In our tests it moved some heavy elements' by next to nothing, and Bi's in Bi₂Se₃ by over half.", "The gradients are those of the magnetic state, whose order, uneven filling of the orbitals or slight distortion can give a site a gradient or an asymmetry that the structure's symmetry forbids. Where it makes a site's atoms differ, the largest is given. An NQR line leaves out the hyperfine field of that order, which would split it.", "The remaining notes are on the crystal's structure and ground state.", "r²SCAN can give a metal moments that are too large, or that the real one lacks, and can choose the wrong order."], "caution": "Some of these results are doubtful; see the notes after them.", "values": {"sites": {"Ti1": {"Vzz_1e21_V_per_m2": 3.25, "asymmetry": 0.79, "isotope": "49Ti", "quadrupole_coupling_size_MHz": 19.4, "highest_NQR_line_MHz": 3.89}, "Ti2": {"Vzz_1e21_V_per_m2": -2.08, "asymmetry": 0.17, "isotope": "49Ti", "quadrupole_coupling_size_MHz": 12.4, "highest_NQR_line_MHz": 2.65}, "Ti3": {"Vzz_1e21_V_per_m2": -1.24, "asymmetry": 0.33, "isotope": "49Ti", "quadrupole_coupling_size_MHz": 7.42, "highest_NQR_line_MHz": 1.57}, "Ta": {"Vzz_1e21_V_per_m2": 6.92, "asymmetry": 0.49, "isotope": "181Ta", "quadrupole_coupling_size_MHz": 531, "highest_NQR_line_MHz": 111}, "Al": {"Vzz_1e21_V_per_m2": 0.96, "asymmetry": 0.14, "Vzz_axis": "along its bonds to Al and Ti", "isotope": "27Al", "quadrupole_coupling_size_MHz": 3.41, "highest_NQR_line_MHz": 1.02}}}, "structure": {"cell": {"a": 9.693, "b": 3.669, "c": 9.138, "beta": 109.37}, "sites": [["Ti", "2a", 0, 0, 0], ["Ti", "4i", 0.3308, 0, 0.442], ["Ti", "4i", 0.3361, 0, 0.7746], ["Ta", "4i", 0.3333, 0, 0.1144], ["Al", "4i", 0.0017, 0, 0.337]], "relaxed_in": "r²SCAN", "starting_structure": "a calculated one from the Alexandria database"}, "ground_state": {"method": "r²SCAN", "program": "our DFT code", "energy_above_hull_meV_per_atom": 83, "magnetic_order": "antiferromagnetic", "kind_of_order_is_decided_in_this_method": false}, "repeats": [{"of": "a calculation of field gradients", "report": ["Electric field gradients at Al, by VASP in r²SCAN, for the crystal at rest. Vzz is the tensor's principal value of largest size, in 10²¹ V/m², and η its asymmetry. C_Q is the size of eQVzz/h, for ²⁷Al, which has spin 5/2 and Q = +146.6 mb. Every atom is held where it was in our DFT code's calculation of the field gradients.", "Al: Vzz = +1.00 along its bonds to Al and Ti and η = 0.31, so ²⁷Al has C_Q = 3.53 MHz and its highest NQR line at 1.04 MHz.", "Vzz at other sites: Ti1 +3.36, Ti2 −2.23, Ti3 −1.35, Ta +6.60.", "Spin–orbit coupling is left out, which can move the gradients at and beside Ta.", "In our tests in r²SCAN, gradients of under 10²¹ V/m² differed between the two codes by 0.09 × 10²¹ or more at one site in ten.", "The number of sites follows from the structure, which the repeat holds, so it isn't checked."]}], "notes_on_the_results": {"notes": ["By Löwdin's projections, Al's p orbital along the axis of Vzz holds 0.86 electrons, and the two across it 0.93 each on average. These counts move charge from anions to cations, so they compare only between sites with like neighbours, and to about 0.03 electron. In our tests an imbalance of under 0.2 electron followed the gradient poorly.", "At Ti1, Ti2, Ti3 and Ta, a coarser mesh of k-points may change the gradient by up to a quarter, or by 0.04 × 10²¹ V/m² where it is small.", "The remaining notes are on the crystal's structure and ground state.", "The magnetic order is undecided, since the lowest states are too close to rank with confidence."]}, "run_times": {"this_property": ["Our DFT code, r²SCAN single point with electric field gradients, 2 runs (18 atoms, spin-polarised): 2.2 min (400 k-points) and 2.5 min (648 k-points) on 16 vCPUs (AMD EPYC).", "Our DFT code, r²SCAN single point (18 atoms, 392 k-points, spin-polarised): 2.5 min on 16 vCPUs (AMD EPYC).", "Together these used 1.9 vCPU-hours."]}}